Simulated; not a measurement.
{"formula": "Gd2Zn(SO4)2(TeO3)2", "space_group": "P-1", "property": "vacancy", "of": {"defect": "O vacancy", "site": ["O", "2i", 0.1281, 0.7721, 0.9303], "charge": 0}, "method": {"name": "r²SCAN supercell, relaxed in a fixed cell", "program": "dft", "known_error": "In 25 pure metals the vacancy's energy was 0.3 eV from the measured one on average and up to 1.1 eV off, and O's in twelve oxides 0.8 eV and up to 1.9; no alloy or metallic compound was checked, and of magnetic compounds only two oxides, whose O vacancies were 0.3 and 0.9 eV too high."}, "notes": ["It is in a ferromagnetic supercell of 105 atoms that repeats every 10.9 Å.", "In the compound the chemical potential of O is at most its element's, and wherever it is lower, the vacancy costs less by as much.", "Only the neutral defect was calculated, though in a crystal with a gap a charged one may cost less.", "An element's sites are numbered in the order in which the structure lists them.", "The values leave out spin–orbit coupling.", "The remaining notes are on the crystal's structure and ground state.", "The gap in r²SCAN is typically 20 to 30% too narrow, by our tests.", "With spin–orbit coupling a gap in r²SCAN is usually too narrow, so it needn't be nearer the real one than the gap without.", "r²SCAN can choose the wrong magnetic order, or give one to a crystal that really has none."], "caution": "The crystal's structure or ground state is in some doubt; see the notes after the results.", "values": {"formation_energy_with_its_atom_put_in_its_element_eV": 2.84, "the_same_with_no_atom_moved_eV": 3.27, "element_as": "O₂ molecules", "change_of_net_moment_muB": 0.0}, "structure": {"cell": {"a": 5.286, "b": 7.879, "c": 8.147, "alpha": 64.13, "beta": 73.21, "gamma": 85.59}, "sites": [["Gd", "2i", 0.0813, 0.2516, 0.5167], ["Zn", "1a", 0, 0, 0], ["Te", "2i", 0.4837, 0.7293, 0.1587], ["S", "2i", 0.2363, 0.7526, 0.7522], ["O", "2i", 0.1057, 0.5912, 0.7567], ["O", "2i", 0.1281, 0.7721, 0.9303], ["O", "2i", 0.1798, 0.9218, 0.589], ["O", "2i", 0.2503, 0.924, 0.1638], ["O", "2i", 0.253, 0.5627, 0.3921], ["O", "2i", 0.2801, 0.1923, 0.7512], ["O", "2i", 0.4764, 0.2688, 0.281]], "relaxed_in": "r²SCAN", "starting_structure": "a calculated one from the Materials Project"}, "ground_state": {"method": "r²SCAN", "program": "dft", "energy_above_hull_meV_per_atom": 0, "magnetic_order": "ferromagnetic", "kind_of_order_is_decided_in_this_method": false}, "notes_on_the_results": {"notes": ["Of the sites that DFT relaxed, the cheapest is O2.", "Relaxing moves the nearest atom, S, by 0.16 Å inwards.", "The crystal's gap in r²SCAN is 4.35 eV, and the vacancy leaves 2.0 electrons in it, about 0.4 eV above the valence band.", "A learned potential (PET-OMat) gave DFT its first guesses, and found no other low minimum by pushing the atoms around this vacancy. Also relaxed: O1, 0.07 eV higher (its largest move is O's 0.25 Å and its highest filled level lies about 0.5 eV above the valence band); O7, 0.28 eV higher (its largest move is S's 0.31 Å); O3, 0.28 eV higher (its largest move is O's 0.80 Å, its shortest new contact is O–O at 3.23 Å and its highest filled level lies about 0.5 eV above the valence band); O4, 0.63 eV higher; O5, 0.71 eV higher; O6, 0.78 eV higher.", "The remaining notes are on the crystal's structure and ground state.", "The magnetic order is undecided, since the lowest states are too close to rank with confidence."]}, "run_times": {"this_property": ["The learned potential PET-OMat, relaxations of a supercell with a vacancy (104 atoms, 7 defect positions): 3.7 min on 16 vCPUs (AMD EPYC).", "r²SCAN relaxation in a fixed cell, 11 runs (4 k-points, spin-polarised): from 49 s (105 atoms, 6 steps) to 6.8 min (104 atoms, 7 steps) on 16 vCPUs, summing to 26 min.", "r²SCAN single point, 10 runs (spin-polarised): from 17 s (21 atoms, 60 k-points) to 3.2 min (104 atoms, 12 k-points) on 16 vCPUs, summing to 13 min.", "r²SCAN single point (21 atoms, 20 k-points, spin-polarised): 52 s on 4 vCPUs (Intel Xeon).", "Together these used 11 vCPU-hours.", "Its runs, timed or not, include those on the perfect crystal, but not any shared ones behind its element's energy."]}}